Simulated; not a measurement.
{"formula": "RuS3O9", "space_group": "Cc", "property": "Bader charges", "method": {"name": "r²SCAN, with Bader's analysis of the density", "program": "our DFT code", "known_error": "In our tests on over 100 crystals, our DFT code's and VASP's mean charges of an element differed by 0.01 e in the median, and by about 0.3 e at most, in perchlorates, where our DFT code's match a calculation with all the electrons."}, "notes": ["Sites are numbered by element in the order of the structure's list, and are given only where an element's atoms differ by 0.05 e or more.", "A Bader charge is not an oxidation state: in a salt it's usually smaller, and in an alloy it also counts how the atoms share the space.", "Our own script averages the atoms' charges, and gives any maximum of the density on a bond between two like atoms of a non-metal or metalloid to those atoms.", "The remaining notes are on the crystal's structure and ground state.", "The gap in r²SCAN is typically 20 to 30% too narrow, by our tests."], "structure": {"cell": {"a": 12.879, "b": 7.667, "c": 9.354, "beta": 130.02}, "sites": [["Ru", "4a", 0, 0.2332, 0], ["S", "4a", 0.0952, 0.4214, 0.7863], ["S", "4a", 0.2016, 0.0563, 0.2265], ["S", "4a", 0.3408, 0.4531, 0.633], ["O", "4a", 0.0245, 0.4252, 0.8637], ["O", "4a", 0.0626, 0.2778, 0.6686], ["O", "4a", 0.0945, 0.4049, 0.2226], ["O", "4a", 0.1657, 0.1094, 0.0442], ["O", "4a", 0.2551, 0.3991, 0.9656], ["O", "4a", 0.2556, 0.3093, 0.5897], ["O", "4a", 0.3307, 0.1303, 0.3974], ["O", "4a", 0.3807, 0.4491, 0.2956], ["O", "4a", 0.4583, 0.4217, 0.6457]], "relaxed_in": "r²SCAN", "starting_structure": "a calculated one from the Alexandria database"}, "values": {"mean_charges_e": {"Ru": 1.56, "S": 3.37, "O": -1.3}, "charges_of_unlike_sites_e": {"S1": 4.0, "S2": 2.13, "S3": 3.98, "O1": -1.31, "O2": -1.35, "O3": -1.35, "O4": -1.17, "O5": -1.26, "O6": -1.34, "O7": -1.22, "O8": -1.34, "O9": -1.33}, "mean_basin_volumes_Å3": {"Ru": 12.5, "S": 7.4, "O": 15.2}}, "ground_state": {"method": "r²SCAN", "program": "our DFT code", "energy_above_hull_meV_per_atom": 45, "magnetic_order": "none"}, "notes_on_the_results": {"notes": ["The basins leave out 3% of the cell, where the density is under 0.001 electrons per bohr³."]}, "run_times": {"this_property": ["Our DFT code, r²SCAN single point with Bader charges (26 atoms, 108 k-points): 19 s on 16 vCPUs (AMD EPYC)."]}}